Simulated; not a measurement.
{"formula": "CoIn2SnO6", "space_group": "R3", "property": "Mössbauer parameters", "of": {"nucleus": "119Sn"}, "method": {"name": "r²SCAN", "program": "dft", "known_error": "In our tests its isomer shifts missed 27 measured ones by 0.12 mm/s on average, and its splittings were typically a quarter off, and too large for tin(II)."}, "notes": ["The parameters are for atoms at rest. Velocities are for the γ ray of 23.87 keV. They are calculated without the U, on the structure and in the magnetic order that r²SCAN+U gave. The splitting has the sign of eQVzz, for the excited level's tabulated quadrupole moment Q of −132 mb (Stone, IAEA, INDC(NDS)-0833, 2021).", "The hyperfine field rests on the calculated magnetic order, leaves out its orbital and dipolar parts, and isn't given as a value. At Sb in Pd₂MnSb it was 15% too large (Phys. Rev. C 13, OSTI 7362589).", "The isomer shift is against CaSnO₃ or SnO₂, from the density at the nucleus by a straight line that is fitted to the measured shifts of 27 sites. How well it ranks similar crystals hasn't been tested.", "Spin–orbit coupling is left out, which can move the gradients at and beside In and Sn. In our tests it moved some heavy elements' by next to nothing, and Bi's in Bi₂Se₃ by over half.", "The gradients are those of the magnetic state, whose order, uneven filling of the orbitals or slight distortion can give a site a gradient or an asymmetry that the structure's symmetry forbids.", "The remaining notes are on the crystal's structure and ground state.", "In our tests on oxides, the gap in r²SCAN with a U missed measured ones by 0.5 eV on average, and was about as often too wide as too narrow.", "r²SCAN+U can choose the wrong magnetic order, or give one to a crystal that really has none."], "caution": "The crystal's structure or ground state is in some doubt; see the notes after the results.", "values": {"sites": {"Sn": {"isomer_shift_mm_per_s": 0.27, "quadrupole_splitting_mm_per_s": -0.21, "Vzz_1e21_V_per_m2": 2.58, "asymmetry": 0.0, "Vzz_axis": "along c", "contact_hyperfine_field_T": null}}}, "structure": {"cell": {"a": 5.403, "c": 14.301}, "sites": [["Co", "3a", 0, 0, 0], ["In", "3a", 0, 0, 0.2167], ["In", "3a", 0, 0, 0.718], ["Sn", "3a", 0, 0, 0.5067], ["O", "9b", 0.012, 0.7123, 0.6056], ["O", "9b", 0.0205, 0.3131, 0.1075]], "relaxed_in": "r²SCAN+U (U = 2.3 eV on Co)", "starting_structure": "a calculated one from the Alexandria database"}, "ground_state": {"method": "r²SCAN+U", "program": "dft", "energy_above_hull_meV_per_atom": 26, "magnetic_order": "antiferromagnetic"}, "notes_on_the_results": {"notes": ["At Sn the calculation gives a contact hyperfine field of size 3.0 T.", "By Löwdin's projections, Sn's valence shell holds 0.82 s and 1.46 p electrons, of which the p orbital along the axis of Vzz holds 0.49 electrons, and the two across it 0.49 each on average. These counts move charge from anions to cations, so they compare only between sites with like neighbours, and to about 0.03 electron. In our tests an imbalance of under 0.2 electron followed the gradient poorly. In a few test crystals an s electron was worth about +3.6 mm/s of shift, and a p electron −0.4.", "The remaining notes are on the crystal's structure and ground state.", "The electrons with a U may settle in several states, and this is the lowest that a search found in this cell."]}, "run_times": {"this_property": ["r²SCAN single point, 3 runs (20 atoms, spin-polarised): from 25 s (36 k-points) to 89 s (168 k-points) on 16 vCPUs (AMD EPYC), summing to 3.3 min.", "r²SCAN single point with electric field gradients (20 atoms, 168 k-points, spin-polarised): 72 s on 16 vCPUs (AMD EPYC).", "Together these used 72 vCPU-minutes."]}}